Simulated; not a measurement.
{"property": "capture of carriers at a defect's level", "host": "diamond", "formula": "C", "space_group": "Fd-3m", "defect": "Pt on a site of C", "symbol": "Pt_C", "level": "(+1/0)", "series": ["Capture at the levels of Pt_C in diamond", "Capture at the (+1/0) level of Pt_C in diamond, alone and with a neighbouring defect", "Capture at the (+1/0) level of defects on a site of C in diamond", "Capture at the (+1/0) level of Pt on a group-IV site, in several hosts"], "method": "Every value is calculated by DFT, and not measured, in our plane-wave PAW DFT code. Each is under its method's name: the screened hybrid HSE06; DD-r²SCAN, which is r²SCAN with a share of 1/ε∞ = 0.173 of unscreened exact exchange; the middle-range hybrid HISS; or plain r²SCAN, whose gap is too narrow. The cell has 216 sites, on r²SCAN's lattice, with a shifted 2×2×2 k-mesh and smooth cutoffs centred on 390 eV (HSE06 and HISS) and 570 eV (DD-r²SCAN and r²SCAN). Each charge's start came from a search of many sites, shapes and spins in r²SCAN and HSE06. HSE06 relaxed those starts. To find two states that a downhill path joins, one charge's structure is then given the other charge and relaxed. Each method relaxed both states at those spins, and followed each along the line through the minima, with closed shells kept unpolarised. Lower electronic states were searched for at both minima's structures, and not at the other points. The points take a looser SCF tolerance than the default, which moved a test's energy by under 0.2 meV. Where the carrier leaves its orbital on the defect, the difference of the two curves is extended as a straight line. Levels have Kumagai and Oba's correction (Phys. Rev. B 89, 195205), and count from that method's own band edges. Cross-sections follow Alkauskas, Yan and Van de Walle (Phys. Rev. B 90, 075202), on each method's anharmonic curves. All take HSE06's electron–phonon coupling with the bands within 26 meV of the edge, uncorrected for the cell's charge, and a point charge's Sommerfeld factor at HSE06's harmonic mean mass. That analysis is by our own code. There is no spin–orbit coupling, dispersion term, vibrational entropy or narrowing of the gap by vibrations.", "lab_check": {"result": "This kind missed most of the marks that were set before it was compared with measurements. Only its levels passed. The figures are HSE06's, mostly for Si, Ge and GaN, and no gate oxide or silicon nitride was checked.", "levels": "Passed in HSE06 and DD-r²SCAN, and missed in the other two. 55 of 57 were found, and missed by 0.13 eV on average (10% of the gap), and by up to 0.67. DD-r²SCAN's missed by 0.13, HISS's by 0.18 and r²SCAN's by 0.28. Differences within a host missed by 0.14 eV, which is 90% of their mean size, though those over 0.2 eV had the right sign in 93% of pairs. The only three in oxides (Ga₂O₃ and ZnO) were all about 0.4 eV too shallow (34 to 71% of their depth). HSE06's gaps of GaN and AlN are 8% too narrow, and the other hybrids' 5 to 16% too wide. Oxides' gaps may be further off.", "relaxation_energies": "Missed. 20 were too large by 0.17 eV on average (53% of the measured mean), as an offset and not a factor, and the other hybrids' were larger still. In GaN about 0.07 eV of that comes from how the measured ones are defined. Changes within a host were good to 28%, and those over 0.1 eV had the right sign in 96% of pairs. Ten phonon energies were 37% too low, largely as they leave out the ions beyond the cell.", "light": "Missed. All 16 energies were too low, by 0.45 eV on average (17%; DD-r²SCAN's missed by 12% and HISS's by 11%) and by up to 1.3 in ZnO, though changes over 0.2 eV within a host all had the right sign. Ten widths in GaN were within 11% on average, but their order was unreliable.", "cross_sections": "Missed badly. 30 of 44 got a value. The 16 that release under three times their relaxation energy were off by a median factor of 10, and by up to 10⁵. The other 14 were off by a median factor of about 6,000, and by up to 10¹⁰ or more, nearly all too low, as were all 7 at attractive centres.", "barriers": "Missed. The cross-sections' own had a value for only 11, which missed by 0.02 eV on average, or as much as their size. Of the 16 classical barriers on the curves, 8 were under 0.1 eV, and the rest were 0.12 to 2.3 eV. So a high barrier or a small cross-section here doesn't show that the real capture is slow."}, "known_error": "A random sample, of 69 levels of 25 defects, was repeated in HSE06 in a cell about twice as large, at one k-point. In gaps over 2 eV the levels moved by 0.3% of the gap on average, the relaxation energies by 1.5% of their mean and the barriers by 5% of theirs. In narrower gaps those were 1.3%, 7% and 27%, the last mostly in a few cases. Cross-sections typically moved under twofold, but at worst by over 10⁵ (in Ge). By the later, fuller set of those repeats, about one in nine distances between the minima, and one in seven Huang–Rhys factors, moved by 10% or more. Searching 26 crossings in all coordinates changed their barriers by about 20% of their mean, and lowered 5 by over 0.1 eV. In a small cell, VASP's HSE06 repeated 172 sums of the two relaxation energies to 0.3% of their mean in the wider gaps, and to 0.5% in the narrower. In one more it ended in another electronic state, and was 55% higher. A barrier that rests on an extended curve is rough. Searching 47 defects again, with three times the random moves, found a state that was over 0.1 eV lower at 5 of their 154 stable charges (3%), all in oxides.", "definitions": "Q is the mass-weighted distance along the straight line from the higher charge's minimum (x = 0) to the lower's (x = 1). A charge's relaxation energy is its energy at the other's structure above its own minimum. Its phonon energy is from the cell's curvature along Q about that minimum, and its Huang–Rhys factor counts the phonons in its relaxation. A barrier on the curves is the least classical energy at which the two states meet, with the carrier at its band's edge. Tunnelling or a crossing off the line can make a real activation energy far lower, and a repulsive centre's field adds to it. Marcus's is (released − λ)²/4λ, for the mean relaxation energy λ, where the two are within twofold. A capture is inverted if it releases more than the final charge's relaxation energy. Light's energies are vertical ones, between the level and that band's edge. They're given where they lie in the gap and both charges keep the carrier on the defect, and don't show that it glows. A width is at half height, for a Gaussian. It takes one vibration along the line for all those in the cell, and so is narrower than they would give wherever soft and stiff ones both take part. A cross-section is for direct capture by many phonons alone, into one final structure, and is the coefficient over √(3kT/m), with the density-of-states mass. It leaves out capture through excited or hydrogen-like states, other vibrations, Auger capture and light, so a real one can be far larger. The carrier is taken to be in its band, though many oxides trap holes by themselves. A host's atom between the sites, with an empty site beside it, has sometimes just swung aside by about 1 Å, with its bonds whole. A small v is a vacancy.", "notes_with_values_in_HSE06_unless_they_name_another_method": ["Some of these results are doubtful; see the notes after them."], "band_gap_eV": {"HSE06": 5.29, "DD-r²SCAN": 5.59, "HISS": 6.02, "r²SCAN": 4.36}, "level_above_valence_band_eV": {"HSE06": 2.43, "DD-r²SCAN": 2.63, "HISS": 2.73, "r²SCAN": 2.08}, "distance_between_the_minima_u½Å": {"HSE06": 2.65, "DD-r²SCAN": 2.62, "HISS": 2.74, "r²SCAN": 2.53}, "longest_move_of_an_atom_Å": {"HSE06": 0.17, "DD-r²SCAN": 0.17, "HISS": 0.17, "r²SCAN": 0.16}, "states": [{"charge": 1, "net_spin_μB": 1, "structure_in_HSE06": "One Pt lies on a 4-fold site of C, with 7 C at 1.86 to 2.52 Å.", "relaxation_energy_eV": {"HSE06": 0.34, "DD-r²SCAN": 0.35, "HISS": 0.38, "r²SCAN": 0.31}, "phonon_energy_meV": {"HSE06": 21, "DD-r²SCAN": 22, "HISS": 23, "r²SCAN": 21}, "Huang_Rhys_factor": {"HSE06": 16.0, "DD-r²SCAN": 16.0, "HISS": 17.0, "r²SCAN": 15.0}}, {"charge": 0, "net_spin_μB": 0, "structure_in_HSE06": "One Pt lies on a 4-fold site of C, with 8 C at 1.84 to 2.44 Å.", "relaxation_energy_eV": {"HSE06": 0.32, "DD-r²SCAN": 0.34, "HISS": 0.35, "r²SCAN": 0.31}, "phonon_energy_meV": {"HSE06": 29, "DD-r²SCAN": 30, "HISS": 30, "r²SCAN": 29}, "Huang_Rhys_factor": {"HSE06": 11.0, "DD-r²SCAN": 11.0, "HISS": 12.0, "r²SCAN": 11.0}}], "electron_capture": {"reaction": "Pt_C(+1) + e⁻ → Pt_C(0)", "centre": "attractive", "energy_released_eV": {"HSE06": 2.87, "DD-r²SCAN": 2.96, "HISS": 3.29, "r²SCAN": 2.28}, "barrier_on_the_curves_eV": {"HSE06": "not found, as the level stops moving", "DD-r²SCAN": "not found, as the level stops moving", "HISS": "not found, as the level stops moving", "r²SCAN": "not found, as the level stops moving"}, "Marcus's_barrier_eV": {"HSE06": "over 2.5", "DD-r²SCAN": "over 2.5", "HISS": "over 2.5", "r²SCAN": "over 2.5"}, "emitted_light_eV": {"HSE06": 2.54, "DD-r²SCAN": 2.61, "HISS": 2.94, "r²SCAN": 1.97}, "absorbed_light_that_frees_the_carrier_eV": {"HSE06": 3.21, "DD-r²SCAN": 3.31, "HISS": 3.67, "r²SCAN": 2.59}, "no_cross_section": "The curves give none."}, "hole_capture": {"reaction": "Pt_C(0) + h⁺ → Pt_C(+1)", "centre": "neutral", "energy_released_eV": {"HSE06": 2.43, "DD-r²SCAN": 2.63, "HISS": 2.73, "r²SCAN": 2.08}, "barrier_on_the_curves_eV": {"HSE06": "over 2.5", "DD-r²SCAN": "over 2.5", "HISS": "over 2.5", "r²SCAN": "over 2.5"}, "Marcus's_barrier_eV": {"HSE06": "over 2.5", "DD-r²SCAN": "over 2.5", "HISS": "over 2.5", "r²SCAN": "over 2.5"}, "emitted_light_eV": {"HSE06": 2.09, "DD-r²SCAN": 2.28, "HISS": 2.35, "r²SCAN": 1.77}, "its_width_at_0_K_eV": {"HSE06": 0.22, "DD-r²SCAN": 0.22, "HISS": 0.23, "r²SCAN": 0.21}, "absorbed_light_that_frees_the_carrier_eV": {"HSE06": 2.75, "DD-r²SCAN": 2.97, "HISS": 3.08, "r²SCAN": 2.39}, "doubts_on_the_cross_section": "In HSE06 the capture releases over three times its relaxation energy, where one vibration gives far too little, and other routes usually take over.", "direct_multiphonon_cross_section_at_300_K_cm²": {"HSE06": "under 1e-24", "DD-r²SCAN": "under 1e-24", "HISS": "under 1e-24", "r²SCAN": "under 1e-24"}, "in_HSE06": {"coupling_eV_per_u½Å": 0.022, "coupling_taken_at": "Pt_C(0)", "Sommerfeld_factor_at_300_K": 1.0}}, "agreement_between_methods": {"the_level_lies": {"in the gap's lower half": "HSE06, DD-r²SCAN, HISS and r²SCAN"}, "the_electron's_capture_is": {"inverted": "HSE06, DD-r²SCAN, HISS and r²SCAN"}, "the_hole's_capture_is": {"inverted": "HSE06, DD-r²SCAN, HISS and r²SCAN"}, "range_of_λ_among_the_hybrids_as_percent_of_its_mean": 10}, "atoms_in_HSE06": {"orbital_that_takes_the_carrier": "By Löwdin's projections at x = 0.5 and one k-point, which can make like atoms differ, it has 33% on C4 (mostly p), 23% on Pt1 (mostly d) and 17% on C2 (mostly p), and 3% on the half of the atoms that is furthest from the defect.", "bonds_and_near_distances_that_change_most_Å_from_+1_to_0": ["C6–Pt1 2.518 → 2.679", "C9–Pt1 2.572 → 2.440", "C8–Pt1 2.571 → 2.440", "C7–Pt1 2.518 → 2.440", "C5–Pt1 2.517 → 2.439", "C6–C4 1.499 → 1.435"], "columns": "atom | place at x = 0, in Å from the defect's middle | move to x = 1, in Å | moments at x = 0 and 1, in μB", "nearest_atoms": ["Pt1 | 0.00 0.00 0.00 | 0.06 0.14 0.06 | 0.27 0.00", "C1 | 1.13 -1.13 -0.95 | -0.07 0.04 0.01 | 0.03 0.00", "C2 | 1.13 0.95 1.13 | 0.10 0.00 0.10 | 0.03 0.00", "C3 | -0.95 -1.13 1.13 | 0.01 0.04 -0.07 | 0.03 0.00", "C4 | -1.07 1.07 -1.07 | -0.04 -0.12 -0.04 | 0.26 0.00", "C5 | 0.04 1.78 -1.78 | -0.03 -0.05 -0.01 | 0.02 0.00", "C6 | -1.78 -0.04 -1.78 | -0.05 -0.02 -0.05 | 0.02 0.00", "C7 | -1.78 1.78 0.04 | -0.01 -0.05 -0.03 | 0.02 0.00", "C8 | 1.89 1.75 0.08 | 0.03 -0.01 0.03 | 0.00 0.00", "C9 | 0.08 1.75 1.89 | 0.03 -0.01 0.03 | 0.00 0.00"]}, "curves_in_HSE06": {"columns": "x | Q in u½Å | the cell's energy in eV above its own minimum, of Pt_C(+1) | of Pt_C(0). Brackets mark a point that the curve leaves out, as one charge's electrons are changing their state there or before it, and a dash one that wasn't obtained.", "points": ["-1.82 | -4.82 | 2.590 | (2.531)", "-1.37 | -3.63 | 1.399 | (1.355)", "-0.95 | -2.50 | 0.604 | (0.636)", "-0.80 | -2.13 | 0.415 | (0.485)", "0.00 | 0.00 | 0.000 | (0.325)", "0.25 | 0.66 | 0.015 | 0.257", "0.50 | 1.32 | 0.059 | 0.140", "0.75 | 1.99 | 0.156 | 0.040", "1.00 | 2.65 | 0.337 | 0.000", "1.48 | 3.92 | 0.969 | 0.189", "1.84 | 4.87 | 1.708 | 0.622", "2.23 | 5.89 | 2.761 | 1.414", "2.63 | 6.95 | 4.105 | 2.609"]}, "host_crystal": {"primitive_cell_Å": ["0.0000 1.7799 -1.7799", "-1.7799 -1.7799 0.0000", "0.0000 1.7799 1.7799"], "supercell_matrix": [[-3, 0, 3], [-3, 0, -3], [-3, -6, -3]], "nearest_image_Å": 10.7, "means_over_directions_in_r²SCAN": {"optical_permittivity": 5.78, "static_permittivity": 5.78}, "masses_of_one_band_and_valley_in_HSE06": {"electron": {"density_of_states": 0.48, "harmonic_mean": 0.37}, "hole": {"density_of_states": 0.61, "harmonic_mean": 0.33}}}, "notes_on_the_results": {"notes_with_values_in_HSE06_unless_they_name_another_method": ["In the search for starts Pt_C(0) had another spin within 0.1 eV, so its spin is undecided.", "At the other charge's structure Pt_C(0) has a lower electronic state than the one whose values are given: by 0.11 eV in DD-r²SCAN (net spin 2 μB) and 0.11 eV in r²SCAN (net spin 2 μB).", "In HSE06, DD-r²SCAN, HISS and r²SCAN the level stops moving along the line before it reaches the conduction band. An excited state, which an extended curve may follow, or other motions could still take it there, so this doesn't show that electrons are captured slowly.", "In HSE06, DD-r²SCAN, HISS and r²SCAN the curves leave out one or more points at or between the minima, from where the energy or slope breaks from their trend, so barriers beyond that are less sure."]}, "run_times": ["HSE06 relaxation and search for lower electronic states in our DFT code, 3 runs (216 atoms): 22 to 45 s each on one H100.", "HSE06 in our DFT code: both charges' relaxations, the points of both curves, and the searches for lower electronic states (216 atoms): 295 s on one H100.", "HSE06 relaxation of the perfect supercell, and band edges in the primitive cell, in our DFT code (216 atoms): 9 s on one H200.", "HSE06 electron–phonon couplings with the band edges in our DFT code (216 atoms): 114 s on one H100.", "DD-r²SCAN in our DFT code: both charges' relaxations, the points of both curves, and the searches for lower electronic states (216 atoms): 499 s on one H100.", "DD-r²SCAN relaxation of the perfect supercell, and band edges in the primitive cell, in our DFT code (216 atoms): 15 s on one H100.", "HISS in our DFT code: both charges' relaxations, the points of both curves, and the searches for lower electronic states (216 atoms): 294 s on one H100.", "HISS relaxation of the perfect supercell, and band edges in the primitive cell, in our DFT code (216 atoms): 27 s on one H200.", "r²SCAN in our DFT code: both charges' relaxations, the points of both curves, and the searches for lower electronic states (216 atoms): 2,569 s on 32 vCPUs (AMD EPYC 9755).", "r²SCAN relaxation of the perfect supercell, and band edges in the primitive cell, in our DFT code (216 atoms): 71 s on 32 vCPUs (Intel Xeon)."]}